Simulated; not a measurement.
{"formula": "BaPbSe2", "space_group": "Pmm2", "property": "refractive index and optical absorption", "method": {"name": "r²SCAN with spin–orbit coupling, by independent particles, with the shift that would give HSE06's gap without the coupling, and without excitons, local fields or phonons", "program": "dft", "known_error": "In our tests it missed 15 measured gaps of compounds of Tl, Pb or Bi by 0.4 eV on average, mostly too low, and eight refractive indices were 4% too high."}, "notes": ["Each transition is smeared by 0.1 eV, which limits how well an onset is placed.", "The remaining notes are on the crystal's structure and ground state.", "Without spin–orbit coupling, the gap in r²SCAN+rVV10 of a compound of Pb, Bi or Po can be far wider than the real one, as it is in PbTe and Bi₂Te₃.", "With spin–orbit coupling a gap in r²SCAN+rVV10 is usually too narrow, so it needn't be nearer the real one than the gap without."], "values": {"refractive_index_at_long_wavelengths": 3.13, "electronic_permittivity": 9.8, "refractive_index_at_589_nm": 3.82, "refractive_index_at_589_nm_by_polarisation": {"along a": 3.71, "along b": 4.24, "along c": 3.5}, "birefringence_at_long_wavelengths": 0.28, "birefringence_at_589_nm": 0.743, "abbe_number": null, "onset_of_direct_absorption_at_1_per_μm_eV": 1.04, "onset_above_band_gap_eV": 0.16, "onset_of_direct_absorption_at_10_per_μm_eV": 1.8, "direct_absorption_at_589_nm_per_μm": 20, "efficiency_of_an_ideal_solar_cell_0.5_μm_thick_by_direct_absorption_percent": 25.0}, "structure": {"cell": {"a": 4.498, "b": 6.378, "c": 4.591}, "sites": [["Ba", "1a", 0, 0, 0], ["Pb", "1d", 0.5, 0.5, 0.4778], ["Se", "1b", 0, 0.5, 0.0553], ["Se", "1c", 0.5, 0, 0.4985]], "relaxed_in": "r²SCAN+rVV10", "starting_structure": "a calculated one from the Alexandria database"}, "ground_state": {"method": "r²SCAN+rVV10", "program": "dft", "energy_above_hull_meV_per_atom": 25, "magnetic_order": "none"}, "notes_on_the_results": {"notes": ["Every transition is moved up by 0.17 eV, which without the coupling would make the least direct gap 1.60 eV, as in HSE06. The coupling narrows r²SCAN's least direct gap by 0.72 eV, to 0.71 eV, which the shift makes 0.88 eV. It narrows r²SCAN's band gap by 0.73 eV, and the same change turns the 1.60 eV in HSE06 into 0.88 eV.", "Some polarisation reaches 1 per μm at 0.98 eV, and at 1.13 eV all of them do, a spread of 0.15 eV. By axis, it is first reached at 0.98 eV along a, 1.13 eV along b and 1.10 eV along c.", "Up to 8 eV, the mean ε₂, smoothed by 0.1 eV, has peaks of 13 at 2.8 eV and 6.7 at 6.8 eV.", "Light of 589 nm lies above the direct gap, so the index there is the real part of a complex one, which we haven't tested and which can change fast with the wavelength. The mean index doesn't rise from 656 nm to 486, where it is 3.85 and 3.68, so it has no Abbe number.", "Sunlight (AM1.5G) offers 52.1 mA/cm² above the band gap of 0.88 eV, of which a film 500 nm thick on a mirror, with no reflection at its front, absorbs 46.3. With only the radiative loss of a perfect absorber with that gap, a film's efficiency would be 25.0%.", "Without the coupling, by the same functional and shift, absorption would reach 1 per μm at 1.75 eV, which is 0.15 eV above its band gap of 1.60 eV; the spread between polarisations would be 0.38 eV; at 589 nm the absorption would be 5.1 per μm and the index 3.76; a film's efficiency would be 26.1%."]}, "run_times": {"this_property": ["r²SCAN single point, 2 runs (4 atoms): 3 s (72 k-points) and 8 s (280 k-points) on 4 vCPUs (AMD EPYC).", "r²SCAN single point with band energies, 2 runs (4 atoms, 72 k-points): 6 s (bands at 22 k-points) and 9 s (bands at 108 k-points) on 4 vCPUs (AMD EPYC).", "HSE06 single point with band energies (4 atoms, 108 k-points, bands at 7 k-points): 16 s on 16 vCPUs (Intel Xeon).", "r²SCAN+SOC single point with band energies (4 atoms, 72 k-points, with a search for the band edges over many further k-points): 13 s on 16 vCPUs (Intel Xeon).", "r²SCAN+SOC single point with independent-particle optics (4 atoms, 450 k-points, 12,150-point k-mesh for the optics, 114 bands): 9.9 min on 16 vCPUs (Intel Xeon).", "r²SCAN single point with independent-particle optics (4 atoms, 450 k-points, 12,150-point k-mesh for the optics, 57 bands): 1.7 min on 16 vCPUs (Intel Xeon).", "r²SCAN single point with independent-particle optics (4 atoms, 144 k-points, 72-point k-mesh for the optics, 57 bands, k·p interpolation between the k-points): 18 s on 4 vCPUs (AMD EPYC).", "Together these used 3.3 vCPU-hours."]}}